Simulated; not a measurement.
{"series": "W on Cd's site in different crystals", "what_changes": "the host, in order of its band gap", "about": "These values are gathered from the members' own records, and the series may have further members that aren't given here. A pair of members is compared in the methods that have both. The methods disagree on it if two put it in opposite orders, each by more than any stated margin, and it's otherwise too close to tell if one is within that margin. Signs are counted likewise. A percentage is null where the mean size is within the margin. Agreement between methods doesn't show that they're right.", "quantities": [{"quantity": "formation energy from the elements at 0 K, with the Fermi level in mid-gap, in eV", "methods_and_checks": ["The guest comes from its element at 0 K, and any atom that it replaces returns to its own, so no compound limits their chemical potentials. The Fermi level is in the middle of HSE06's gap, and each method has its own lowest charge there. The elements have r²SCAN's structures and magnetic orders in each method, but for weak moments and moves worth under 0.05 eV, and any change that r²SCAN found in a larger supercell is added in each. Unless it's noted otherwise, the r²SCAN and rev-vdW-DF2 values are VASP's, shifted by our DFT code's difference from it on single points in r²SCAN. The HSE06 value comes from the same code and supercells as its levels, with no dispersion forces. The rev-vdW-DF2 value comes from single points in VASP on r²SCAN's structures and spins, at each charge within 0.5 eV of the lowest in r²SCAN. HSE06's and rev-vdW-DF2's formation energies haven't been checked against measurements."], "members": [{"member": "CdSe (P6_3mc)", "note": "HSE06's value rests on elemental W, and a hybrid is poorly suited to a metal with partly filled d bands.", "r²SCAN+rVV10": 3.02, "HSE06": 2.95, "rev-vdW-DF2": 2.98}, {"member": "CdTe (F-43m)", "note": "The charge in mid-gap is +2 in r²SCAN+rVV10, +1 in HSE06, +2 in rev-vdW-DF2. HSE06's value rests on elemental W, and a hybrid is poorly suited to a metal with partly filled d bands.", "r²SCAN+rVV10": 4.14, "HSE06": 4.16, "rev-vdW-DF2": 4.11}, {"member": "CdS (F-43m)", "note": "HSE06's value rests on elemental W, and a hybrid is poorly suited to a metal with partly filled d bands.", "r²SCAN": 2.12, "HSE06": 2.2, "rev-vdW-DF2": 2.26}, {"member": "CdS (P6_3mc)", "note": "HSE06's value rests on elemental W, and a hybrid is poorly suited to a metal with partly filled d bands.", "r²SCAN+rVV10": 2.46, "HSE06": 2.39, "rev-vdW-DF2": 2.49}, {"member": "Mg3CdTe4 (P-43m)", "note": "HSE06's value rests on elemental W, and a hybrid is poorly suited to a metal with partly filled d bands.", "r²SCAN+rVV10": 4.61, "HSE06": 4.52, "rev-vdW-DF2": 4.76}], "agreement": {"margin": 0.1, "all methods": {"on_each_member's_sign": {"agree": 5, "disagree": 0}, "on_each_pair's_order": {"agree": 10, "disagree": 0}}, "rev-vdW-DF2 against HSE06": {"on_each_member's_sign": {"agree": 5, "disagree": 0}, "on_each_pair's_order": {"agree": 10, "disagree": 0}, "mean_difference": 0.076, "mean_absolute_difference_as_percent_of_the_mean_size": 3.0, "mean_absolute_difference_in_changes_between_members_as_percent_of_their_mean_size": 10.1}, "r²SCAN+rVV10 against HSE06": {"on_each_member's_sign": {"agree": 4, "disagree": 0}, "on_each_pair's_order": {"agree": 6, "disagree": 0}, "mean_difference": 0.0525, "mean_absolute_difference_as_percent_of_the_mean_size": 1.8, "mean_absolute_difference_in_changes_between_members_as_percent_of_their_mean_size": 4.3}}}, {"quantity": "the donor level, at which it stops being positive, in eV below the conduction-band bottom", "methods_and_checks": ["Each member is one guest atom in a supercell at one k-point, corrected for the cell's size, and usually by a larger cell in r²SCAN, which in narrow gaps has four. With VASP its structures were searched for in PBEsol and relaxed in r²SCAN, with rVV10 where that is named. The hybrids HSE06 and DD-RSH-CAM, in our DFT code, start mainly from those and from each other's, and r²SCAN's levels are set against HSE06's band edges, so the three aren't independent. Spin–orbit coupling is left out. Where an element has several sites, members may be on different ones. A value that isn't settled is left out, and the members' own records have further doubts. On 104 measured levels r²SCAN was 14% of the gap off on average, which passed our mark. It missed on 3d metals on a site and in Ge. On 105 measured levels HSE06 was 13% of the gap off on average, which passed our mark. It missed on 3d metals on a site, on interstitials and in Ge. On 98 measured levels DD-RSH-CAM was 16% of the gap off on average, which passed our mark. It missed on 3d metals on a site, on interstitials, in Ge, on single acceptors, on interstitial hydrogen and on 3d metals. The tests of the method as it's run here weren't blind: the calculation, and our rules for which values count, were refined after results on those cases had been seen, though nothing was fitted to them. In earlier blind tests against measurement, all three passed our mark on hydrogen and missed it on single donors, and r²SCAN passed it on 3d metals and missed it on single acceptors. A level in the gap is never negative, so the tally of signs says nothing here."], "members": [{"member": "CdTe (F-43m)", "r²SCAN+rVV10": 0.26, "HSE06": 0.35, "DD-RSH-CAM": 0.62}, {"member": "CdS (P6_3mc)", "note": "It isn't settled in r²SCAN+rVV10 and HSE06.", "DD-RSH-CAM": 0.05}, {"member": "Mg3CdTe4 (P-43m)", "r²SCAN+rVV10": 1.09, "HSE06": 1.24, "DD-RSH-CAM": 1.64}], "agreement": {"margin": 0.05, "all methods": {"on_each_member's_sign": {"agree": 2, "disagree": 0}, "on_each_pair's_order": {"agree": 1, "disagree": 0}}, "r²SCAN+rVV10 against DD-RSH-CAM": {"on_each_member's_sign": {"agree": 2, "disagree": 0}, "on_each_pair's_order": {"agree": 1, "disagree": 0}, "mean_difference": -0.455, "mean_absolute_difference_as_percent_of_the_mean_size": 40.3, "mean_absolute_difference_in_changes_between_members_as_percent_of_their_mean_size": 18.6}, "HSE06 against DD-RSH-CAM": {"on_each_member's_sign": {"agree": 2, "disagree": 0}, "on_each_pair's_order": {"agree": 1, "disagree": 0}, "mean_difference": -0.335, "mean_absolute_difference_as_percent_of_the_mean_size": 29.6, "mean_absolute_difference_in_changes_between_members_as_percent_of_their_mean_size": 12.7}}}]}